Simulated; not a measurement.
{"material": "amorphous Hf₅₅Al₂₇Si₁₈ oxide", "family": "amorphous high-κ oxides", "design": {"base": "Hf", "second": "Si", "second_percent": 18, "third": "Al", "third_percent": 27, "fourth": null, "fourth_percent": 0, "nitrogen": 0}, "nominal_atomic_percent": {"Al": 9.42, "Hf": 19.2, "O": 65.1, "Si": 6.28}, "method": "One cell of this glass, which learned potentials quenched from the melt and DFT then relaxed. One cell's values scatter about the glass's. Springs kept the hot anions from pairing. So fast a quench leaves more disorder than a real glass has, and the composition may really crystallise or unmix. VASP then calculated the cells in r²SCAN+rVV10 at one k-point, without spin. A cell counts as relaxed if no force is over 0.15 eV/Å. A learned potential proposes how the ions follow a strain or a field, and directions in which it slides are pinned. That can leave one cell's modulus a fifth too high. The moduli are Voigt's averages, an upper bound. Neighbours are counted within 1.32 times the cation's usual distance to its three nearest anions, and their means are over the cations. The mean bond length averages each kind of bond's median. The formation energy is from the elements' crystals and molecules, whose runs had their own cutoff and k-meshes, with no correction. The electrons' responses are plain r²SCAN's. The spectrum is of independent electrons on a finer mesh, with the empty bands raised by HSE06's shift. Tauc's line is fitted where α is 30,000 to 200,000 per cm, and no gap is given where it ends well below the cells' lowest transitions. The index is at 633 nm, from ε∞ in a finite field, with that spectrum's dispersion.", "check_against_measurements": {"summary": "Against measurements on dense films and bulk glasses of oxides and oxynitrides, this method's mean error, and its root-mean-square error in a change, were: density 1% low and 5% (45 cases); Young's modulus 18% low and 21% (29 cases); index 1% high and 3% (34 cases); dielectric constant κ 3% low and 37% (76 cases); Tauc gap 13% low and 23% (31 cases, and 1 with no value). Over amorphous materials of all sorts, they were 1% high and 2% for 50 bond lengths, and 1% high and 13% for 53 coordination numbers. No formation energy or thermal conductivity was compared.", "properties": {"density": {"bar": "met", "least_change_taken_as_resolved": "12%"}, "Young's modulus": {"bar": "missed, with an error in a change of 21% (23% among films), against a bar of 11% and 64% for predicting no change", "least_change_taken_as_resolved": "26%"}, "refractive index": {"bar": "missed, with an error in a change of 4.1% among films, against a bar of 3.5% and 19% for predicting no change", "least_change_taken_as_resolved": "7%"}, "dielectric constant κ": {"bar": "missed, with an error in a change of 37% (45% among films), against a bar of 15% and 90% for predicting no change", "least_change_taken_as_resolved": "57%"}, "Tauc gap": {"bar": "missed, with an error in a change of 23%, against a bar of 9% and 39% for predicting no change", "least_change_taken_as_resolved": "26%"}, "mean bond length": {"bar": "missed, with an error in a change of 2.7% among films, against a bar of 2% and 22% for predicting no change", "least_change_taken_as_resolved": "4%"}, "mean coordination number": {"bar": "missed, with an error in a change of 13% (15% among films), against a bar of 10% and 69% for predicting no change", "least_change_taken_as_resolved": "17%"}}}, "atoms_in_the_cell": {"Al": 10, "Hf": 20, "O": 67, "Si": 6}, "density_g_per_cm3": 6.815, "youngs_modulus_gpa": 142.321, "mean_coordination": 5.444, "mean_bond_length_angstrom": 1.981, "formation_energy_ev_per_atom": -3.443, "static_dielectric_constant": 11.919, "refractive_index": 1.899, "tauc_gap_ev": 5.621, "bulk_modulus_gpa": 109.574, "shear_modulus_gpa": 55.441, "electronic_dielectric_constant": 3.522, "hse06_gap_between_levels_at_gamma_ev": 5.58, "failures": [], "structure_from_the_learned_potential": {"cubic_cell_side_angstrom": 10.734, "positions_angstrom": {"Al": [[8.134, 10.446, 0.945], [1.894, 8.468, 6.295], [10.01, 10.002, 5.882], [9.459, 5.076, 5.399], [2.84, 0.273, 1.811], [9.394, 6.966, 0.636], [7.981, 2.708, 0.685], [5.336, 1.404, 0.702], [6.348, 9.507, 7.78], [7.219, 9.354, 4.742]], "Hf": [[5.561, 1.017, 5.181], [6.111, 3.791, 2.689], [4.127, 6.044, 4.942], [8.605, 1.866, 4.152], [5.97, 2.82, 8.282], [10.422, 6.294, 8.142], [0.345, 9.228, 10.67], [1.424, 1.053, 4.785], [9.87, 3.238, 9.355], [2.232, 7.706, 2.945], [5.125, 8.976, 2.393], [1.619, 5.702, 0.328], [6.241, 7.936, 10.35], [0.567, 1.825, 1.174], [9.934, 4.37, 2.529], [3.256, 8.455, 9.638], [6.935, 6.592, 6.991], [7.322, 4.969, 9.963], [2.927, 2.563, 9.56], [3.003, 3.655, 2.155]], "O": [[6.533, 5.725, 2.455], [9.105, 9.054, 4.583], [7.683, 2.887, 9.465], [9.062, 4.256, 0.42], [8.985, 10.631, 2.559], [9.502, 9.765, 7.507], [7.306, 0.086, 8.498], [9.418, 8.508, 1.523], [9.228, 10.203, 10.16], [4.357, 7.339, 3.356], [2.994, 1.164, 8.095], [4.089, 4.029, 8.478], [5.659, 2.523, 6.445], [10.138, 0.826, 5.072], [2.514, 7.486, 4.969], [1.043, 10.587, 1.302], [1.775, 9.741, 9.533], [0.981, 3.832, 1.529], [4.691, 6.332, 7.085], [8.168, 3.233, 2.499], [0.939, 2.443, 9.85], [3.107, 9.23, 7.349], [3.091, 9.5, 2.757], [4.323, 4.419, 3.637], [3.357, 0.593, 5.536], [4.705, 2.587, 1.892], [7.53, 0.346, 5.308], [5.676, 10.063, 3.975], [1.799, 7.803, 0.596], [1.408, 2.731, 5.683], [8.936, 5.036, 8.759], [2.68, 1.732, 0.678], [7.748, 6.677, 0.237], [10.23, 7.48, 9.89], [7.074, 8.056, 3.453], [6.472, 3.788, 0.658], [2.439, 5.754, 2.297], [0.872, 7.542, 7.291], [6.58, 4.735, 7.965], [9.599, 1.537, 8.302], [6.686, 8.565, 6.241], [4.519, 10.709, 1.265], [0.643, 4.994, 9.435], [8.741, 5.837, 3.816], [5.206, 10.692, 7.015], [6.809, 9.257, 1.009], [5.089, 9.079, 9.057], [6.481, 2.212, 3.903], [10.392, 2.335, 2.991], [1.048, 9.892, 5.707], [4.44, 8.048, 0.563], [7.199, 7.879, 8.536], [3.121, 4.283, 0.222], [6.335, 6.044, 5.036], [0.293, 4.818, 4.316], [0.497, 8.725, 3.236], [7.082, 1.156, 0.909], [10.577, 6.054, 1.509], [2.648, 4.979, 5.729], [4.922, 1.904, 9.803], [3.006, 6.49, 9.176], [9.528, 1.865, 0.328], [8.786, 3.472, 5.196], [5.46, 6.055, 9.706], [8.85, 6.356, 6.497], [0.089, 4.753, 6.727], [2.289, 1.58, 3.031]], "Si": [[3.572, 0.049, 7.098], [7.215, 6.46, 3.678], [4.31, 5.655, 8.561], [9.713, 9.195, 3.017], [1.214, 4.32, 5.621], [8.921, 0.104, 8.574]]}}, "structure_relaxed_by_dft": {"cubic_cell_side_angstrom": 10.737, "positions_angstrom": {"Al": [[8.142, 10.453, 0.94], [1.894, 8.461, 6.294], [10.018, 10.006, 5.881], [9.469, 5.083, 5.399], [2.838, 0.274, 1.81], [9.399, 6.978, 0.641], [7.986, 2.706, 0.684], [5.342, 1.41, 0.703], [6.344, 9.499, 7.778], [7.219, 9.359, 4.744]], "Hf": [[5.559, 1.015, 5.184], [6.112, 3.785, 2.69], [4.131, 6.053, 4.939], [8.604, 1.863, 4.149], [5.973, 2.825, 8.296], [10.407, 6.3, 8.149], [0.353, 9.229, 10.681], [1.427, 1.044, 4.775], [9.869, 3.235, 9.355], [2.231, 7.702, 2.938], [5.129, 8.988, 2.392], [1.621, 5.69, 0.323], [6.241, 7.943, 10.351], [0.569, 1.828, 1.166], [9.933, 4.369, 2.526], [3.252, 8.456, 9.635], [6.931, 6.591, 6.993], [7.32, 4.977, 9.988], [2.927, 2.566, 9.567], [3.005, 3.665, 2.168]], "O": [[6.537, 5.723, 2.451], [9.105, 9.065, 4.588], [7.687, 2.89, 9.477], [9.063, 4.261, 0.432], [8.983, 10.643, 2.562], [9.512, 9.765, 7.508], [7.303, 0.074, 8.501], [9.429, 8.521, 1.524], [9.231, 10.21, 10.163], [4.353, 7.346, 3.349], [2.995, 1.167, 8.093], [4.091, 4.029, 8.486], [5.688, 2.518, 6.455], [10.144, 0.824, 5.065], [2.511, 7.482, 4.965], [1.032, 10.586, 1.317], [1.778, 9.758, 9.542], [0.986, 3.832, 1.535], [4.7, 6.334, 7.088], [8.169, 3.222, 2.494], [0.937, 2.455, 9.86], [3.098, 9.229, 7.352], [3.086, 9.5, 2.746], [4.332, 4.428, 3.639], [3.354, 0.593, 5.533], [4.7, 2.587, 1.894], [7.529, 0.344, 5.31], [5.675, 10.071, 3.976], [1.793, 7.802, 0.591], [1.42, 2.731, 5.665], [8.932, 5.034, 8.767], [2.674, 1.712, 0.664], [7.755, 6.694, 0.239], [10.229, 7.486, 9.892], [7.087, 8.068, 3.449], [6.472, 3.779, 0.66], [2.444, 5.752, 2.295], [0.879, 7.53, 7.295], [6.576, 4.749, 7.989], [9.601, 1.533, 8.303], [6.675, 8.565, 6.238], [4.524, 10.719, 1.274], [0.644, 4.996, 9.431], [8.746, 5.84, 3.815], [5.204, 10.688, 7.014], [6.817, 9.261, 1.009], [5.085, 9.064, 9.047], [6.479, 2.21, 3.904], [10.395, 2.341, 2.99], [1.052, 9.889, 5.704], [4.442, 8.06, 0.565], [7.202, 7.88, 8.533], [3.119, 4.271, 0.224], [6.343, 6.061, 5.034], [0.298, 4.827, 4.322], [0.499, 8.722, 3.245], [7.084, 1.156, 0.91], [10.58, 6.056, 1.508], [2.656, 4.986, 5.737], [4.918, 1.901, 9.812], [3.012, 6.485, 9.184], [9.53, 1.869, 0.324], [8.785, 3.483, 5.181], [5.462, 6.064, 9.722], [8.854, 6.356, 6.498], [0.089, 4.744, 6.739], [2.291, 1.587, 3.025]], "Si": [[3.57, 0.047, 7.099], [7.222, 6.469, 3.669], [4.321, 5.655, 8.566], [9.718, 9.204, 3.024], [1.219, 4.324, 5.627], [8.921, 0.096, 8.578]]}}, "run_times": ["melt and quench on the learned potential PET-MAD-S 1.6 (with VASP's single points, to correct its pressure), 6 runs (98 to 103 atoms): 6,180 to 8,304 s each on 4 vCPUs (AMD EPYC, Intel Xeon).", "r²SCAN+rVV10 relaxation in VASP, 6 runs (98 to 103 atoms): 205 to 1,053 s each on 16 vCPUs (AMD EPYC, Intel Xeon).", "r²SCAN response to a field in VASP, 4 runs (98 to 103 atoms): 670 to 2,163 s each on 16 vCPUs (AMD EPYC, Intel Xeon).", "r²SCAN+rVV10 force constants in VASP, 4 runs (98 to 103 atoms): 436 to 2,237 s each on 16 vCPUs (AMD EPYC).", "r²SCAN+rVV10 elastic constants in VASP, 6 runs (98 to 103 atoms): 755 to 1,160 s each on 16 vCPUs (AMD EPYC, Intel Xeon).", "HSE06 levels in VASP, 4 runs (98 to 103 atoms): 125 to 277 s each on 16 vCPUs (AMD EPYC, Intel Xeon).", "r²SCAN optical spectrum in VASP, 4 runs (98 to 103 atoms): 457 to 801 s each on 16 vCPUs (AMD EPYC, Intel Xeon)."]}